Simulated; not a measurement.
{"title": "On LaCl₃(10-10), one La atom takes 3 Me₂amd in exchange for the surface's halide", "sort": "ligand exchange", "process": "A model of a step in thermal atomic layer etching. Materials and reagents are varied systematically, so this pair needn't be a known or workable etch.", "surface": "LaCl₃(10-10). The reacting atom is one of the top La atoms, chosen for its low coordination. It starts with 8 Cl as neighbours, of which no Cl is terminal.", "notation": "Each energy is that of its equation's right side less the left, so it's negative where energy is released. What isn't in square brackets is a gas. Me₂amd is N,N'-dimethylacetamidinate.", "series": [{"series": "On LaCl₃(10-10), one La atom takes 3 of an anionic ligand in exchange for the surface's halide", "what_changes": "the ligand", "here": "Me₂amd"}, {"series": "On LaCl₃(10-10), one La atom takes one Me₂amd after another", "what_changes": "their number", "here": 3}, {"series": "On chlorides, heavier halides and chlorinated surfaces, a metal atom takes as many Me₂amd as its valence", "what_changes": "the surface", "here": "LaCl₃(10-10)"}], "method": {"slab": "The slab was cut from the crystal, at r²SCAN+rVV10's lattice, as a stoichiometric and nonpolar one whose ending the learned potential PET-MAD chose. Both its sides were relaxed in r²SCAN+rVV10 before its lowest atoms were held. For this record DFT relaxed all but the 24 held atoms of the slab's 96 (La₂₄Cl₇₂), in a periodic cell of 14.92 by 15.09 Å at 60° (1.96 nm²) that is 32.5 Å high.", "dft": "Plane-wave PAW DFT in our DFT code, with a cutoff of 570 eV (around which the plane waves fade out), the Γ point alone, Gaussian smearing of 0.02 eV and a dipole correction. Each gas is one molecule in a box, at the same cutoff. Structures were converged on r²SCAN+rVV10's own forces, to 0.03 eV/Å unless a doubt says otherwise, by our optimiser, in which a learned potential only chooses the next point. Each energy is then a single point with a search for lower electronic states, magnetic ones included. The values in HSE06-D3(BJ), rev-vdW-DF2, RPBE and ωB97M-V are such single points on r²SCAN+rVV10's structures, and not those methods' own minima or saddles. RPBE has no dispersion term, so can put a state that dispersion binds, as it does a large adsorbed molecule, far too high.", "search": "Each changed surface was searched with the potential PET-MAD-S 1.6, learned from r²SCAN without spin, with D3(BJ) added, in 432 to 480 relaxations from random starts, short hot dynamics, ligands placed anew and hops of anions. Only forms in which every ligand is whole and bonded to the reacting atom, and no other metal atom has moved by over 1.6 Å, were counted. Those counts include a deeper search, from new starts and with more moves of anions, for the surface with 2 Me₂amd on its La atom and 2 Cl fewer, the surface with 3 Me₂amd on its La atom and 3 Cl fewer and the surface without its La atom and 3 Cl. The vacancy was also searched without the limit on moves, which gained 0.1 eV at most. Molecules' shapes and spins were searched with the learned potential OrbMol-v2. DFT relaxed the lowest one or few of each, and its own lowest is given. A lower form may exist.", "crystal": "The bulk crystal is LaCl₃ in the space group P6_3/m, relaxed in r²SCAN+rVV10, with a 4×4×5 mesh of k-points."}, "known_errors": ["This sort missed our check against the temperatures at which chlorosilanes and TiCl₄ begin to etch fluoride powders, which tests only an order. Over 17 cases, the energy of an atom's whole removal from one flat face in r²SCAN+rVV10 put 28 of 38 like pairs (74%) in the measured order, where the mark was 75% and chance gives 50%. Those cases rest on seven slabs, and no other ligand or sort of surface was tested.", "A search with twice the effort and another seed led DFT to a form of one of the changed surfaces over 0.1 eV lower in 11 of 46 repeated cases (by up to 1.33 eV). Those repeats were made without any deeper search. On halides, slabs with 1.5 to 2.1 times the atoms changed 12 cases' energies by 0.076 eV on average (2.1% of their mean size), and by at most 0.22. VASP, on the same structures and where it found the same total moments, changed 26 cases' energies by 0.035 eV on average (1.3% of their mean size), and by at most 0.18. A finer k-mesh changed 24 cases' energies by 0.007 eV on average (0.2% of their mean size), and by at most 0.08.", "With two or more ligands on the atom, one search alone can miss a far lower form. ", "Molecules and crystals passed our check of the changes between like cases, against measured or tabulated enthalpies, which include the vibrations that these energies lack. r²SCAN+rVV10's mean errors, with their shares of the enthalpies' mean size, were 0.17 eV (5%) for 19 sublimations of halides, 0.10 eV (9%) for 13 gaseous dimers and adducts, 0.31 eV (33%) for 9 gas reactions that each exchange two to four F for Cl (half of it from InF₃ alone) and 0.33 eV (35%) for 4 reactions that form gaseous acetylacetonates. In the first two groups its values mostly lie above the enthalpies. On r²SCAN+rVV10's structures the four shares were 4, 8, 50 and 52% in HSE06-D3(BJ); 11, 10, 39 and 46% in rev-vdW-DF2; 43, 42, 41 and 53% in RPBE; 4, 5, 35 and 24% in ωB97M-V.", "Energies are electronic ones, extrapolated to no smearing, with no zero-point, thermal or entropy terms and no spin–orbit coupling. They hold for this slab and coverage, and the slab's size wasn't varied for this case.", "These are differences between minima. No barrier was calculated, nor any decomposition of the ligands, and each gas is the one written molecule, though some would condense or form larger ones."], "values": [{"quantity": "energy to take up the last ligand from its acid", "definition": "[the surface with 2 Me₂amd on its La atom and 2 Cl fewer] + H(Me₂amd) → [the surface with 3 Me₂amd on its La atom and 3 Cl fewer] + HCl", "eV": {"r²SCAN+rVV10": 1.33, "HSE06-D3(BJ)": 1.4, "rev-vdW-DF2": 1.33, "RPBE": 2.11, "ωB97M-V": 1.34}, "agreement": "The 4 methods with dispersion agree on the sign, and span 0.07 eV, or 5% of r²SCAN+rVV10's value. RPBE, without dispersion, has the same sign as r²SCAN+rVV10."}, {"quantity": "energy for the atom to leave with its ligands", "definition": "[the surface with 3 Me₂amd on its La atom and 3 Cl fewer] → [the surface without its La atom and 3 Cl] + La(Me₂amd)₃", "eV": {"r²SCAN+rVV10": 4.18, "HSE06-D3(BJ)": 4.26, "rev-vdW-DF2": 3.71, "RPBE": -0.25, "ωB97M-V": 4.64}, "agreement": "The 4 methods with dispersion agree on the sign, and span 0.93 eV, or 22% of r²SCAN+rVV10's value. RPBE, without dispersion, has the opposite sign to r²SCAN+rVV10."}, {"quantity": "energy for the atom to leave as its plain halide", "definition": "[the starting surface] → [the surface without its La atom and 3 Cl] + LaCl₃", "eV": {"r²SCAN+rVV10": 4.93, "HSE06-D3(BJ)": 5.1, "rev-vdW-DF2": 4.51, "RPBE": 2.21, "ωB97M-V": 5.44}, "agreement": "The 4 methods with dispersion agree on the sign, and span 0.93 eV, or 19% of r²SCAN+rVV10's value. RPBE, without dispersion, has the same sign as r²SCAN+rVV10."}, {"quantity": "energy of the whole removal from this site", "definition": "[the starting surface] + 3 H(Me₂amd) → [the surface without its La atom and 3 Cl] + La(Me₂amd)₃ + 3 HCl", "eV": {"r²SCAN+rVV10": 6.57, "HSE06-D3(BJ)": 6.67, "rev-vdW-DF2": 6.0, "RPBE": 4.23, "ωB97M-V": 6.96}, "agreement": "The 4 methods with dispersion agree on the sign, and span 0.96 eV, or 15% of r²SCAN+rVV10's value. RPBE, without dispersion, has the same sign as r²SCAN+rVV10."}, {"quantity": "energy of the whole removal from the bulk crystal", "definition": "[one La atom's share of the bulk crystal] + 3 H(Me₂amd) → La(Me₂amd)₃ + 3 HCl", "eV": {"r²SCAN+rVV10": 5.14, "HSE06-D3(BJ)": 5.22, "rev-vdW-DF2": 4.68, "RPBE": 3.52, "ωB97M-V": 5.32}, "agreement": "The 4 methods with dispersion agree on the sign, and span 0.64 eV, or 12% of r²SCAN+rVV10's value. RPBE, without dispersion, has the same sign as r²SCAN+rVV10."}], "notes": ["With 2 Me₂amd, a ligand is mainly bonded to a neighbouring La atom.", "In the search for the surface with 3 Me₂amd on its La atom and 3 Cl fewer, the learned potential met a form 0.82 eV below its own lowest, in which a ligand was no longer bonded to the reacting atom, and which DFT didn't calculate. That form was passed over, so the state may be metastable.", "With 3 Me₂amd, a ligand is mainly bonded to a neighbouring La atom."], "states": {"about": "All of these are r²SCAN+rVV10's, unless a key names another method. An atom's number is its place in the cell, and a bonded neighbour is any atom within about 1.3 times the sum of the covalent radii. A slab's gap and edges are those of the whole thin slab at its k-points, surface states and underside included, so they aren't the material's own. Where a molecule has no bound empty level, its LUMO is a state of its box. The dipole is the whole cell's, and is positive where its positive end is on top. Numbers differ from state to state. Positions are those of the reacting atom, its ligands and their bonded neighbours, or of the atoms around a vacancy, with the vacuum along +z.", "each": [{"state": "the starting surface", "formula": "La₂₄Cl₇₂", "bonded_neighbours_Å": {"La22": "8 Cl at 2.87 to 3.00"}, "bonds_that_tie_it_to_the_surface_Å": {"La22": [2.87, 2.87, 2.89, 2.93, 2.95, 2.95, 3.0, 3.0]}, "bader_charges_e": {"La22": 2.14}, "gap_eV": {"r²SCAN+rVV10": 4.34, "HSE06-D3(BJ)": 5.71}, "band_edges_from_the_vacuum_eV": {"r²SCAN+rVV10": {"highest_filled": -8.01, "lowest_empty": -3.68}, "HSE06-D3(BJ)": {"highest_filled": -8.57, "lowest_empty": -2.87}}, "dipole_e_Å": -0.01, "positions_Å": "La22 11.19 1.09 16.20; Cl56 10.42 -1.09 14.37; Cl57 13.23 -1.09 16.48; Cl65 12.98 1.09 13.88; Cl75 10.42 3.28 14.37; Cl76 13.23 3.28 16.48; Cl77 8.31 1.09 15.90; Cl85 10.32 -1.09 17.85; Cl89 10.31 3.28 17.85"}, {"state": "the surface with 2 Me₂amd on its La atom and 2 Cl fewer", "formula": "La₂₄C₈H₁₈N₄Cl₇₀", "other_starts_relaxed_by_dft_lie_higher_by_eV": [0.22, 0.39], "bonded_neighbours_Å": {"La22": "N110 2.45, N114 2.46, N95 2.87, C112 2.86, Cl76 2.89, Cl75 2.96, Cl87 3.04, Cl65 3.07, Cl56 3.16, Cl57 3.21"}, "bonds_that_tie_it_to_the_surface_Å": {"La22": [2.89, 2.96, 3.04, 3.07, 3.16, 3.21]}, "ligands'_bonds_to_metal_atoms_Å": ["Me₂amd: N95–La20 2.55, N95–La22 2.87, C97–La20 2.91, N99–La20 2.43", "Me₂amd: N110–La22 2.45, C112–La22 2.86, N114–La22 2.46"], "rise_from_its_starting_place_Å": 0.31, "bader_charges_e": {"La22": 2.12, "N95": -1.28, "N99": -1.32, "N110": -1.3, "N114": -1.3, "sum over the ligands": -1.21}, "gap_eV": {"r²SCAN+rVV10": 2.43, "HSE06-D3(BJ)": 3.73}, "dipole_e_Å": 1.03}, {"state": "the surface with 3 Me₂amd on its La atom and 3 Cl fewer", "formula": "La₂₄C₁₂H₂₇N₆Cl₆₉", "bonded_neighbours_Å": {"La22": "N113 2.40, N109 2.49, N94 2.60, N128 2.89, C111 2.88, C95 3.17, Cl57 3.00, Cl86 3.01, Cl56 3.07, Cl75 3.18"}, "bonds_that_tie_it_to_the_surface_Å": {"La22": [3.0, 3.01, 3.07, 3.18]}, "ligands'_bonds_to_metal_atoms_Å": ["Me₂amd: N94–La22 2.60, N98–La20 2.38", "Me₂amd: N109–La22 2.49, C111–La22 2.88, N113–La22 2.40", "Me₂amd: N124–La14 2.43, C126–La14 2.85, N128–La14 2.61, N128–La22 2.89"], "rise_from_its_starting_place_Å": 0.82, "bader_charges_e": {"La22": 2.14, "N94": -1.26, "N98": -1.29, "N109": -1.29, "N113": -1.31, "N124": -1.3, "N128": -1.27, "sum over the ligands": -1.86}, "gap_eV": {"r²SCAN+rVV10": 2.48, "HSE06-D3(BJ)": 3.77}, "band_edges_from_the_vacuum_eV": {"r²SCAN+rVV10": {"highest_filled": -4.9, "lowest_empty": -2.42}, "HSE06-D3(BJ)": {"highest_filled": -5.39, "lowest_empty": -1.62}}, "dipole_e_Å": 1.36, "positions_Å": "La14 11.20 -3.33 16.33; La20 11.06 5.63 16.35; La22 10.91 0.83 17.03; Cl56 10.33 -1.04 14.66; Cl57 13.16 -1.09 16.48; Cl75 10.41 3.19 14.96; Cl86 8.11 1.05 15.96; N94 9.81 2.70 18.47; C95 8.87 1.87 19.21; C96 10.42 3.65 19.14; C97 10.37 3.75 20.64; N98 11.13 4.59 18.48; C99 12.02 5.44 19.25; H100 8.31 1.25 18.51; H101 8.12 2.46 19.76; H102 9.37 1.20 19.93; H103 9.90 4.69 20.95; H104 11.38 3.76 21.04; H105 9.83 2.92 21.10; H106 11.51 6.04 20.02; H107 12.83 4.87 19.72; H108 12.51 6.17 18.59; N109 12.25 0.81 19.12; C110 12.61 -0.02 20.25; C111 13.15 1.65 18.64; C112 14.49 1.86 19.28; N113 12.78 2.26 17.50; C114 13.54 3.32 16.94; H115 13.35 -0.79 19.98; H116 13.02 0.56 21.09; H117 11.72 -0.53 20.61; H118 14.37 2.10 20.34; H119 15.07 2.65 18.81; H120 15.07 0.94 19.22; H121 13.14 3.52 15.93; H122 13.47 4.27 17.49; H123 14.61 3.12 16.86; N124 12.00 -3.01 18.60; C125 12.89 -3.77 19.46; C126 10.88 -2.49 19.04; C127 10.33 -2.81 20.40; N128 10.19 -1.74 18.14; C129 8.78 -1.52 18.47; H130 13.82 -3.95 18.92; H131 13.13 -3.23 20.37; H132 12.46 -4.74 19.73; H133 9.63 -3.65 20.31; H134 9.78 -1.97 20.83; H135 11.11 -3.11 21.09; H136 8.65 -0.94 19.39; H137 8.29 -0.98 17.66; H138 8.22 -2.46 18.59"}, {"state": "H(Me₂amd)", "formula": "C₄H₁₀N₂", "other_starts_relaxed_by_dft_lie_higher_by_eV": [0.05], "bonded_neighbours_Å": {"H1": "N2 1.00"}, "bader_charges_e": {"H1": 0.39, "N6": -1.24}}, {"state": "HCl", "formula": "HCl", "bonded_neighbours_Å": {"H1": "Cl2 1.28"}, "bader_charges_e": {"H1": 0.29, "Cl2": -0.29}}, {"state": "the surface without its La atom and 3 Cl", "formula": "La₂₃Cl₆₉", "other_starts_relaxed_by_dft_lie_higher_by_eV": [0.01, 0.19, 0.56], "bonded_neighbours_Å": {"Cl55": "La13 2.77, La14 2.88", "Cl73": "La21 2.77, La20 2.88", "Cl63": "La17 2.80, La16 2.80", "Cl85": "La20 2.76, La16 2.98", "Cl81": "La14 2.76, La17 2.98", "La14": "Cl81 2.76, Cl54 2.85, Cl55 2.88, Cl59 2.89, Cl82 2.90, Cl56 2.90, Cl76 2.94", "La20": "Cl85 2.76, Cl61 2.85, Cl73 2.88, Cl84 2.89, Cl68 2.89, Cl70 2.90, Cl69 2.93", "La16": "9 Cl at 2.80 to 3.09"}, "gap_eV": {"r²SCAN+rVV10": 4.16, "HSE06-D3(BJ)": 5.48}, "dipole_e_Å": 0.16, "positions_Å": "La14 18.58 9.74 15.98; La16 22.20 16.32 14.21; La20 18.58 18.67 15.98; Cl55 17.50 12.23 15.02; Cl63 20.38 14.20 14.05; Cl73 17.50 16.18 15.02; Cl81 20.50 11.62 16.61; Cl85 20.50 16.79 16.61"}, {"state": "La(Me₂amd)₃", "formula": "LaC₁₂H₂₇N₆", "bonded_neighbours_Å": {"La1": "N17 2.51, N36 2.51, N2 2.51, N21 2.52, N32 2.52, N6 2.52, C19 2.95, C34 2.95, C4 2.95"}, "bader_charges_e": {"La1": 2.17, "N2": -1.31, "N6": -1.31, "N17": -1.31, "N21": -1.31, "N32": -1.31, "N36": -1.31}, "homo_lumo_gap_eV": {"r²SCAN+rVV10": 3.81, "HSE06-D3(BJ)": 4.2}, "positions_Å": "La1 11.26 9.99 9.94; N2 13.15 9.06 8.57; C3 13.93 7.88 8.28; C4 13.43 10.20 7.94; C5 14.54 10.28 6.94; N6 12.66 11.24 8.27; C7 12.87 12.54 7.66; H8 13.56 7.05 8.89; H9 13.85 7.56 7.23; H10 15.00 8.00 8.50; H11 14.64 11.27 6.49; H12 14.38 9.55 6.14; H13 15.49 10.02 7.41; H14 12.72 12.53 6.57; H15 12.15 13.24 8.08; H16 13.87 12.95 7.86; N17 9.35 8.43 9.46; C18 8.93 7.05 9.46; C19 8.50 9.39 9.10; C20 7.09 9.04 8.69; N21 8.97 10.63 9.13; C22 8.14 11.75 8.76; H23 9.76 6.42 9.79; H24 8.63 6.69 8.47; H25 8.09 6.86 10.15; H26 6.51 9.92 8.43; H27 6.58 8.52 9.50; H28 7.10 8.36 7.84; H29 7.78 11.70 7.72; H30 7.25 11.86 9.40; H31 8.72 12.67 8.85; N32 11.46 11.58 11.89; C33 11.33 12.96 12.27; C34 11.80 10.65 12.77; C35 12.09 10.95 14.22; N36 11.90 9.40 12.30; C37 12.26 8.33 13.19; H38 10.56 13.13 13.03; H39 12.27 13.39 12.65; H40 11.05 13.55 11.40; H41 13.11 10.66 14.47; H42 11.43 10.35 14.86; H43 11.95 12.00 14.46; H44 12.30 7.39 12.63; H45 13.25 8.46 13.65; H46 11.55 8.18 14.01"}, {"state": "LaCl₃", "formula": "LaCl₃", "bonded_neighbours_Å": {"La1": "Cl3 2.58, Cl4 2.58, Cl2 2.58"}, "bader_charges_e": {"La1": 2.07, "Cl4": -0.69}}]}, "run_times": ["r²SCAN+rVV10 relaxation in our DFT code, with the learned potential PET-MAD choosing the steps, 13 runs (92 to 138 atoms): 38 to 484 s each on 16 vCPUs (AMD EPYC, Intel Xeon).", "r²SCAN+rVV10 single point in our DFT code, with a search for lower electronic states, 13 runs (92 to 138 atoms): 76 to 391 s each on 16 vCPUs (AMD EPYC, AMD EPYC 9755, Intel Xeon).", "search for low forms with the learned potential PET-MAD and D3(BJ), 9 runs (92 to 138 atoms): 737 to 4,510 s each on 16 vCPUs (AMD EPYC, Intel Xeon).", "search for low forms with the learned potential PET-MAD and D3(BJ) (96 atoms): 1,406 s on 32 vCPUs (AMD EPYC).", "rev-vdW-DF2 single point in our DFT code, with a search for lower electronic states, 5 runs (92 to 138 atoms): 58 to 206 s each on 16 vCPUs (AMD EPYC, AMD EPYC 9755, Intel Xeon).", "RPBE single point in our DFT code, with a search for lower electronic states, 5 runs (92 to 138 atoms): 40 to 136 s each on 16 vCPUs (AMD EPYC, Intel Xeon 6975P-C).", "HSE06-D3(BJ) single point in our DFT code, with a search for lower electronic states, 3 runs (92 to 96 atoms): 18 to 22 s each on one H200.", "ωB97M-V single point in our DFT code, with a search for lower electronic states, 3 runs (96 to 138 atoms): 46 to 71 s each on one H100.", "HSE06-D3(BJ) single point in our DFT code, with a search for lower electronic states, 2 runs (124 to 138 atoms): 22 s each on one H100.", "search for a molecule's low forms with the learned potential OrbMol-v2, 4 runs (2 to 46 atoms): 9 to 454 s each on 8 vCPUs (AMD EPYC).", "r²SCAN+rVV10 relaxation of a molecule in our DFT code, with the learned potential OrbMol-v2 choosing the steps, 5 runs (2 to 46 atoms): 13 to 106 s each on 16 vCPUs (AMD EPYC, Intel Xeon).", "r²SCAN+rVV10 single point of a molecule in our DFT code, with a search for lower electronic states, 4 runs (2 to 16 atoms): 37 to 47 s each on 8 vCPUs (AMD EPYC).", "rev-vdW-DF2 single point of a molecule in our DFT code, with a search for lower electronic states, 3 runs (2 to 16 atoms): 21 to 47 s each on 8 vCPUs (AMD EPYC).", "RPBE single point of a molecule in our DFT code, with a search for lower electronic states, 3 runs (2 to 16 atoms): 9 to 29 s each on 8 vCPUs (AMD EPYC).", "HSE06-D3(BJ) single point of a molecule in our DFT code, with a search for lower electronic states, 2 runs (16 to 46 atoms): 27 to 157 s each on 16 vCPUs (AMD EPYC).", "ωB97M-V single point of a molecule in our DFT code, with a search for lower electronic states (16 atoms): 129 s on 16 vCPUs (AMD EPYC).", "HSE06-D3(BJ) single point of a molecule in our DFT code, with a search for lower electronic states, 2 runs (2 to 4 atoms): 17 to 31 s each on 8 vCPUs (AMD EPYC).", "ωB97M-V single point of a molecule in our DFT code, with a search for lower electronic states, 2 runs (2 to 4 atoms): 60 to 78 s each on 8 vCPUs (AMD EPYC).", "ωB97M-V single point in our DFT code, with a search for lower electronic states, 2 runs (92 atoms): 45 to 48 s each on one H200.", "r²SCAN+rVV10 single point of a molecule in our DFT code, with a search for lower electronic states (46 atoms): 138 s on 16 vCPUs (Intel Xeon).", "rev-vdW-DF2 single point of a molecule in our DFT code, with a search for lower electronic states (46 atoms): 68 s on 16 vCPUs (Intel Xeon).", "RPBE single point of a molecule in our DFT code, with a search for lower electronic states (46 atoms): 43 s on 16 vCPUs (Intel Xeon).", "a run of our DFT code that needed more memory (46 atoms): 384 s on 16 vCPUs (Intel Xeon).", "ωB97M-V single point of a molecule in our DFT code, with a search for lower electronic states (46 atoms): 269 s on 32 vCPUs (AMD EPYC).", "r²SCAN+rVV10 single point of the bulk crystal in our DFT code, with a search for lower electronic states (8 atoms): 7 s on 16 vCPUs (AMD EPYC).", "rev-vdW-DF2 single point of the bulk crystal in our DFT code, with a search for lower electronic states (8 atoms): 5 s on 16 vCPUs (AMD EPYC).", "RPBE single point of the bulk crystal in our DFT code, with a search for lower electronic states (8 atoms): 5 s on 16 vCPUs (AMD EPYC).", "HSE06-D3(BJ) single point of the bulk crystal in our DFT code, with a search for lower electronic states (8 atoms): 97 s on 16 vCPUs (AMD EPYC).", "ωB97M-V single point of the bulk crystal in our DFT code, with a search for lower electronic states (8 atoms): 18 s on one H200."]}